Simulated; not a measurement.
{"material": "amorphous La₆₀Zr₄₀ oxynitride with 10% N", "nominal_atomic_percent": {"La": 22.91, "N": 6.18, "O": 55.64, "Zr": 15.27}, "how_its_cells_were_made": "The learned potential PET-MAD-S 1.6 cooled 6 melts of about 98 atoms (starting temperature 3800 to 4300 K) at 86 to 250 K/ps, with its pressure corrected to DFT's, to 45% of their starting temperature, and then to 300 K in a few ps. VASP, in r²SCAN+rVV10 without spin, then relaxed each glass's atoms and volume at 0 K. Springs kept the hot anions from pairing. So fast a quench leaves more disorder than a real glass has, and the composition may really crystallise or unmix.", "cell": "Number 1 of 6. One cell's values scatter about the glass's.", "atoms_in_the_cell": {"La": 22, "N": 6, "O": 54, "Zr": 15}, "structure": {"method": "A learned potential's quench, last relaxed in r²SCAN+rVV10 by our DFT code.", "cubic_cell_side_angstrom": 11.369, "positions_angstrom": {"La": [[7.3, 8.13, 1.76], [0.27, 8.03, 0.09], [4.38, 6.58, 11.2], [9.88, 2.41, 8.98], [9.78, 2.51, 2.75], [10.64, 6.78, 3.75], [10.98, 10.69, 7.47], [8.91, 10.51, 11.21], [2.28, 1.58, 8.53], [7.84, 5.1, 6.46], [10.99, 10.28, 3.3], [2.07, 8.35, 5.68], [2.53, 5.04, 3.9], [8.22, 8.8, 5.52], [0.06, 3.63, 5.91], [9.24, 5.3, 10.82], [10.77, 6.77, 7.69], [4.95, 3.04, 5.36], [5.83, 2.81, 9.13], [4.9, 10.86, 11.28], [0.89, 0.99, 0.27], [5.98, 11.11, 3.53]], "N": [[3.28, 7.44, 3.71], [11.24, 3.6, 11.2], [2.22, 10.73, 7.29], [6.16, 7.13, 6.36], [4.51, 3.53, 2.96], [5.5, 7.16, 9.11]], "O": [[6.88, 0.58, 9.97], [3.29, 0.98, 1.62], [0.17, 6.07, 9.78], [6.49, 8.71, 3.96], [7.85, 3.29, 10.23], [9.26, 6.75, 5.71], [2.57, 11.12, 10.27], [5.58, 6.62, 2.31], [9.19, 3.29, 4.95], [9.31, 8.19, 10.92], [9.35, 1.42, 0.49], [2.08, 10.46, 3.56], [0.01, 4.43, 3.41], [10.53, 6.07, 1.33], [5.09, 4.48, 0.47], [9.17, 8.58, 3.22], [5.29, 1.92, 0.03], [5.74, 4.34, 7.43], [9.21, 0.58, 3.88], [8.76, 10.89, 6.46], [7.68, 1.88, 7.56], [4.59, 10.17, 8.73], [2.27, 2.81, 4.93], [3.93, 5.54, 5.67], [11.07, 9.08, 5.61], [1.96, 3.13, 2.07], [4.26, 9.24, 5.73], [10.55, 1.58, 6.71], [3.29, 7.84, 7.74], [9.26, 11.17, 9.05], [2.63, 2.79, 10.55], [6.14, 10.63, 6.56], [1.1, 3.58, 8.19], [6.99, 0.18, 1.46], [2.8, 8.45, 0.28], [7.24, 6.41, 0.08], [3.42, 5.21, 9.24], [4.7, 9.76, 2.02], [0.78, 8.21, 2.52], [0.63, 8.85, 8.89], [7.7, 3.42, 1.81], [11.09, 10.32, 0.81], [9.94, 4.44, 7.55], [4.06, 0.74, 4.64], [7.43, 9.12, 8.24], [4.45, 1.62, 7.43], [6.73, 1.67, 4.81], [0.42, 1.14, 2.84], [6.46, 5.17, 4.34], [6.71, 9.18, 11.14], [8.64, 6.45, 8.75], [0.25, 0.96, 9.4], [0.83, 6.14, 5.64], [2.18, 5.43, 0.45]], "Zr": [[1.55, 4.56, 9.87], [5.45, 8.71, 7.49], [6.09, 4.63, 2.36], [4.12, 11.17, 6.45], [2.85, 8.91, 2.38], [5.26, 7.08, 4.47], [0.62, 4.58, 1.37], [2.55, 9.55, 8.96], [7.38, 1.95, 0.44], [8.59, 1.46, 5.63], [3.77, 2.98, 0.98], [2.38, 1.33, 3.41], [7.44, 11.23, 8.14], [4.48, 5.96, 7.68], [7.39, 7.7, 9.78]]}}, "density": {"method": "The volume that VASP's r²SCAN+rVV10 gave after the learned potential's quench.", "known_error": "It was 4% from the measured density (root mean square) in 45 oxide glasses and dense films.", "g_per_cm3": 6.07}, "thermal_conductivity": {"method": "Calculated by the harmonic theory of Allen and Feldman, in r²SCAN+rVV10 without spin, by our plane-wave PAW DFT code. That relaxed the cell's atoms again at its volume, to 0.003 eV/Å, and found its force constants by perturbation theory, at 500 eV and Γ. They were interpolated to 4×4×4 wavevectors, with the long-ranged forces of the Born charges. A mode's diffusivity sums its couplings to the others by the heat flux, and we gave that sum's delta function a Gaussian's standard deviation of 0.94 meV, which is four spacings of the lower half of the modes. The modes have Bose–Einstein statistics, and the structure is frozen at every temperature. Anharmonicity, the long free paths of sound waves, any electrons' heat and a film's interfaces are left out.", "known_error": "It usually reads low, and it failed its check on films. For about 55 bulk oxide glasses at room temperature, it gave a median 0.8 of the measured value, and 0.65 to 1.1 for eight in ten. About a quarter of those were measured as diffusivities, which we multiplied by our own heat capacities. For 19 oxide and nitride films the median was 0.8 too, but that range was 0.5 to 1.6, and it predicted the changes between one laboratory's films no better than assuming none. In–Zn and In–Ga–Zn oxides read 0.45 to 0.75, and no oxide of Hf or Zr could be checked. Other temperatures are nearly unchecked, and the cold values can be much lower still, as Si₃N₄'s was at 100 K.", "cautions": ["Some of these results are doubtful; see the notes after them."], "at_300_k_w_per_m_k": 0.805, "along_x_y_and_z_at_300_k_w_per_m_k": [0.839, 0.8, 0.775], "by_temperature_w_per_m_k": {"100 K": 0.434, "150 K": 0.587, "200 K": 0.69, "250 K": 0.759, "300 K": 0.805, "400 K": 0.859, "500 K": 0.887, "600 K": 0.904}, "notes_on_the_results": {"cautions": ["In this cell, the Bragg reflections are near or over our limit for a glass, so there may be some crystalline order."]}}, "dielectric_response": {"method": "Perturbation theory in r²SCAN+rVV10 by our DFT code, on a shifted 2×2×2 mesh, with the ions' part from the harmonic modes at Γ. One soft mode can dominate that part in a cell.", "known_error": "These weren't themselves checked against measurements. In 356 oxide cells both constants were a median 2% above those of a method in VASP, whose static constant erred by about 25% against measured oxides. That one was 1.6 to 1.8 times too high for five of nine films with much La or Zr, and only 0.4 to 0.6 of the four highest measured constants, those of Nb₂O₅, SrTa₂O₆, LaLuO₃ and a bismuth borate.", "electronic_dielectric_constant": 4.77, "static_dielectric_constant": 27.7, "mean_born_charges_e": {"La": 4.2, "N": -3.19, "O": -2.69, "Zr": 4.8}}, "notes_on_the_results": {"remarks": ["1 of the 6 melts showed Bragg peaks at first, and ended amorphous only when cooled again, faster."]}, "run_times": ["r²SCAN+rVV10 relaxation, perturbation theory with a field and Allen–Feldman sums in our DFT code (97 atoms): 641 s on 16 vCPUs (AMD EPYC)."]}